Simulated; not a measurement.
{"formula": "Hf2CoCuSn2", "space_group": "P3m1", "property": "Mössbauer parameters", "of": {"nucleus": "119Sn"}, "method": {"name": "r²SCAN", "program": "dft", "known_error": "In our tests its isomer shifts missed 27 measured ones by 0.12 mm/s on average, and its splittings were typically a quarter off, and too large for tin(II)."}, "notes": ["The parameters are for atoms at rest. Velocities are for the γ ray of 23.87 keV. The splitting has the sign of eQVzz, for the excited level's tabulated quadrupole moment Q of −132 mb (Stone, IAEA, INDC(NDS)-0833, 2021). A site's number counts its element's sites in the structure's order.", "The isomer shift is against CaSnO₃ or SnO₂, from the density at the nucleus by a straight line that is fitted to the measured shifts of 27 sites. How well it ranks similar crystals hasn't been tested.", "Spin–orbit coupling is left out, which can move the gradients at and beside Hf and Sn. In our tests it moved some heavy elements' by next to nothing, and Bi's in Bi₂Se₃ by over half.", "The remaining notes are on the crystal's structure and ground state.", "r²SCAN puts the magnetic metals Cr, Fe and Co too low in energy beside many of their compounds, so one that has been made can seem unstable, most of all where that element is among its competing phases."], "caution": "The crystal's structure or ground state is in some doubt; see the notes after the results.", "values": {"sites": {"Sn1": {"isomer_shift_mm_per_s": 1.45, "quadrupole_splitting_mm_per_s": 0.0, "Vzz_1e21_V_per_m2": -0.023, "asymmetry": 0, "Vzz_axis": "along c (towards a neighbouring Co)"}, "Sn2": {"isomer_shift_mm_per_s": 1.45, "quadrupole_splitting_mm_per_s": -1.04, "Vzz_1e21_V_per_m2": 12.6, "asymmetry": 0, "Vzz_axis": "along c (towards a neighbouring Cu)"}}, "mean_isomer_shift_mm_per_s": 1.45}, "structure": {"cell": {"a": 4.316, "c": 6.784}, "sites": [["Hf", "1a", 0, 0, 0], ["Hf", "1a", 0, 0, 0.479], ["Co", "1b", "1/3", "2/3", 0.1361], ["Cu", "1c", "2/3", "1/3", 0.6401], ["Sn", "1b", "1/3", "2/3", 0.7513], ["Sn", "1c", "2/3", "1/3", 0.2411]], "relaxed_in": "r²SCAN", "starting_structure": "a calculated one from the Materials Project"}, "ground_state": {"method": "r²SCAN", "program": "dft", "energy_above_hull_meV_per_atom": 9, "magnetic_order": "none"}, "notes_on_the_results": {"notes": ["By Löwdin's projections, Sn1's valence shell holds 1.32 s and 3.34 p electrons, of which the p orbital along the axis of Vzz holds 1.06 electrons, and the two across it 1.14 each on average; Sn2's valence shell holds 1.29 s and 3.22 p electrons, of which the p orbital along the axis of Vzz holds 1.01 electrons, and the two across it 1.11 each on average. These counts move charge from anions to cations, so they compare only between sites with like neighbours, and to about 0.03 electron. In our tests an imbalance of under 0.2 electron followed the gradient poorly. In a few test crystals an s electron was worth about +3.6 mm/s of shift, and a p electron −0.4.", "The remaining notes are on the crystal's structure and ground state.", "The ground state's bands, in r²SCAN, touch or overlap only slightly, and that functional can close a real gap."]}, "run_times": {"this_property": ["r²SCAN single point with electric field gradients (6 atoms, 4,356 k-points): 48 s on 16 vCPUs (AMD EPYC).", "r²SCAN single point with electric field gradients (6 atoms, 2,250 k-points): 84 s on 4 vCPUs (AMD EPYC).", "r²SCAN single point (6 atoms, 972 k-points): 47 s on 4 vCPUs (AMD EPYC).", "Together these used 22 vCPU-minutes."]}}